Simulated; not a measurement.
{"formula": "NaCrP2S7", "space_group": "C2", "property": "effective masses", "method": {"name": "r²SCAN without spin–orbit coupling or phonons, as the bare bands' conductivity masses, averaged over each edge's carriers at 300 K", "program": "The DFT code and BoltzTraP2 26.3.1"}, "notes": ["A carrier's mass is the harmonic mean over directions.", "The distance to the next band is the least at one k-point, among the states within 0.1 eV of the edge.", "The moments are held in their order, which a real crystal may have lost at 300 K. Another order, even of nearly the same energy, can halve or double a heavy mass.", "The remaining notes are on the crystal's structure and ground state.", "r²SCAN can choose the wrong magnetic order, or give one to a crystal that really has none."], "caution": "Some of these results are doubtful; see the notes after them.", "values": {"electron_mass_mₑ": 4.4, "electron_masses_by_direction_mₑ": {"along b": 1.7, "at 15° from the normal to the ab plane": 13, "at 15° from a": 35}, "electron_density_of_states_mass_mₑ": 9.7, "effective_density_of_conduction_states_at_300_K_per_cm3": 7.5e+20, "distance_to_the_next_conduction_band_of_its_spin_eV": 0.1, "hole_mass_mₑ": 4.7, "hole_masses_by_direction_mₑ": {"at 7° from [10−1]": 3.1, "at 10° from [101]": 6.3, "along b": 6.4}, "hole_density_of_states_mass_mₑ": 3.8, "effective_density_of_valence_states_at_300_K_per_cm3": 1.8e+20, "distance_to_the_next_valence_band_of_its_spin_eV": 0.06}, "structure": {"cell": {"a": 8.596, "b": 9.682, "c": 6.387, "beta": 101.34}, "sites": [["Na", "2a", 0, 0, 0], ["Cr", "2b", 0, 0.3029, 0.5], ["P", "4c", 0.205, 0.6506, 0.5763], ["S", "2b", 0, 0.7786, 0.5], ["S", "4c", 0.1641, 0.4746, 0.7254], ["S", "4c", 0.1483, 0.2754, 0.2194], ["S", "4c", 0.1896, 0.1351, 0.6797]], "relaxed_in": "r²SCAN", "starting_structure": "a calculated one from the Open Quantum Materials Database"}, "ground_state": {"method": "r²SCAN", "program": "dft", "energy_above_hull_meV_per_atom": 22, "magnetic_order": "antiferromagnetic"}, "notes_on_the_results": {"notes": ["The magnetic cell is twice as large as the crystal's primitive cell. That folds the bands, so the next band can be the same one, brought from another wavevector.", "The remaining notes are on the crystal's structure and ground state.", "The crystal's relaxation moved far from the starting structure.", "Without a U, the gap in r²SCAN of a compound with moments on an open d shell can be several times too narrow."], "on_the_method": {"known_error": "We have no test on magnets or on bands as narrow as its electrons' and holes', whose masses depend strongly on the functional, and whose real carriers often hop as small polarons."}}, "run_times": {"this_property": ["r²SCAN single point with band energies, 5 runs (22 atoms, 96 k-points, spin-polarised): from 21 s (bands at 37 k-points) to 3.1 min (bands at 267 k-points) on 16 vCPUs, summing to 11 min.", "BoltzTraP2, band interpolation and Boltzmann transport (22 atoms, 16 bands, 534 irreducible k-points): 6 s on 4 vCPUs (AMD EPYC).", "Together these used 2.9 vCPU-hours."]}}